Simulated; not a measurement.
{"title": "HF splitting its H–F bond over TiF₂ and O, with a second HF as the proton's relay, on fluorinated rutile TiO₂(110), with 5.2 terminal F and 5.2 bridging F per nm², at site 2", "sort": "a cation's further halogenation", "process": "chemical etching, by neutral molecules or atoms in a vacuum, with no ions, light or solvent", "equation": "*TiF₂ + *O + HF(g) + HF(g) → *TiF₂–F + *O–H + HF(g)", "notation": "A star marks an atom that is bound to the rest of the solid, a dot a dangling bond, and (g) one molecule or atom in the gas. A cation is written with every halogen that touches it, shared ones included, and without its other anions, so that isn't its valence.", "surface": "fluorinated rutile TiO₂(110), with 5.2 terminal F and 5.2 bridging F per nm².", "molecules": ["HF, hydrogen fluoride"], "series": [{"series": "A molecule parts over two of the surface's atoms (the etchant: HF; the surface: fluorinated rutile TiO₂(110), with 5.2 terminal F and 5.2 bridging F per nm²; the site: 2; the cation's halogens: F₂; the atoms to which its halves are drawn: Ti and O)", "what_changes": "the proton's relay", "here": "HF"}, {"series": "A molecule parts over two of the surface's atoms (the etchant: HF; the proton's relay: HF; the cation's halogens: F₂; the atoms to which its halves are drawn: a cation and O)", "what_changes": "the surface and its site", "here": "fluorinated rutile TiO₂(110), with 5.2 terminal F and 5.2 bridging F per nm²; site 2, Ti and O"}], "method": {"slab": "The slab was cut from the bulk crystal, with 3 trilayers, of which the lowest is held. Some of the top layer's O were each exchanged for two F, at places that were sought with the learned potential PET-MAD and ranked in r²SCAN+rVV10. Its back has split water, which stands in for the crystal below. For this record DFT relaxed all but the 54 held atoms of the slab's 132 (Ti₃₆H₁₂O₇₂F₁₂), in a periodic cell of 10.97 by 10.97 Å at 72° (1.15 nm²) that is 27.5 Å high.", "dft": "Plane-wave PAW DFT, with a cutoff of 570 eV (around which the plane waves fade out), a 2×2 mesh of k-points shifted from Γ by 0.5 and 0.5 of a step, Gaussian smearing of 0.01 eV and a dipole correction. Each gas is one molecule in a box, at the same cutoff. Structures were converged on r²SCAN+rVV10's own forces, to 0.03 eV/Å unless a doubt says otherwise, by our optimiser, in which a learned potential only chooses the next point. Each energy is then a single point with a search for lower electronic states, magnetic ones included. The values in HSE06-D3(BJ), rev-vdW-DF2, RPBE and ωB97M-V are such single points on r²SCAN+rVV10's structures, and not those methods' own minima or saddles. RPBE has no dispersion term, so can put a state that dispersion binds, as it does a large adsorbed molecule, far too high.", "search": "Paths were searched with the potential PET-MAD (PET-MAD-S 1.6, learned from r²SCAN without spin), with D3(BJ) added. From 4 choices of reacting atoms it relaxed 179 poses with the bonds half made, tried to climb from 26 of them to saddles, and drove the bonds from 16 other starts, and found 10 paths, repeats included. 4 of the lowest paths were then tried in DFT. The record gives one that runs downhill from the gas if there is one, and otherwise the lowest, preferring those without side reactions. Each saddle has a negative curvature in DFT, and was followed down on both sides. A lower path, or another reaction altogether, may exist. Any barrier between the gas and the path's start wasn't searched for in DFT. Beside those counts, a second search from 34 new starts, with another learned potential, offered DFT one further path. The path that is given came from it. The lowest product was also sought by a second search, from new starts.", "zero_point_terms": "They are harmonic, from the vibrations of 13 atoms at and around the reacting bonds, with all the others held.", "warnings": "The optimiser's points go through the program's interface for dynamics, which can warn of a trajectory's energy whenever the search jumps to an unrelated structure. A real change of electronic state at a given structure shows against its single point, and is then listed as a doubt."}, "known_errors": ["This sort of step hasn't been checked against measurements. Where 17 saddles from the same search were set against experiments, mostly for small molecules on silicon and metals, r²SCAN+rVV10's energy from the gas was off by 0.38 eV on average (70% of their mean size), and too low in 16.", "In a random 44 steps with a whole barrier, a harder search from another seed moved that by a mean 0.04 eV (3%), and lowered no highest saddle by over 0.05 eV, but in two it found only a barrier 0.3 or 0.5 eV (5 or 48%) higher. Of eight with a partial or stray path, it lowered one by 1.05 eV (75% of those barriers' mean). Of 11 with no barrier, it gave a saddle in one. ", "Energies are electronic ones, extrapolated to no smearing, with no zero-point, thermal or entropy terms and no spin–orbit coupling. They hold for this slab and coverage, and the slab's size wasn't varied for this case."], "doubts": ["Some of these results are doubtful; see the notes after them."], "reacting_bonds": {"mechanism_searched": "The molecule's F goes to Ti. Its H goes to O. The proton goes by way of a second HF, which takes it and gives up one of its own.", "site_and_mechanism": "over two bonded atoms", "bonds_to_form": ["Ti103–F133", "F135–H134", "O116–H136"], "bonds_to_break": ["F133–H134", "F135–H136"], "bonds_free_to_break_or_stay": ["Ti103–O116"]}, "outcome": "One saddle was found on the path. The step's largest rise is from the path's start to the products apart.", "values": [{"quantity": "barrier", "definition": "The energy of the saddle less that of the path's start.", "eV": {"r²SCAN+rVV10": 1.05, "HSE06-D3(BJ)": 1.32, "rev-vdW-DF2": 1.16, "RPBE": 1.73, "ωB97M-V": 1.31}, "agreement": "The slab's 4 methods with dispersion span 0.27 eV, or 26% of r²SCAN+rVV10's value.", "zero_point_term_to_add_eV": {"r²SCAN+rVV10": -0.08}}, {"quantity": "saddle's energy from the gas", "definition": "The energy of the saddle less that of the reactants apart. It's negative where the saddle lies below the gas's level.", "eV": {"r²SCAN+rVV10": 0.36, "HSE06-D3(BJ)": 0.74, "rev-vdW-DF2": 0.62, "RPBE": 1.62, "ωB97M-V": 0.73}, "agreement": "The slab's 4 methods with dispersion agree on the sign, and span 0.38 eV, or 106% of r²SCAN+rVV10's value. RPBE, without dispersion, has the same sign as r²SCAN+rVV10.", "zero_point_term_to_add_eV": {"r²SCAN+rVV10": 0.07}}, {"quantity": "reverse barrier", "definition": "The energy of the saddle less that of the path's end.", "eV": {"r²SCAN+rVV10": 0.35, "HSE06-D3(BJ)": 0.41, "rev-vdW-DF2": 0.3, "RPBE": 0.47, "ωB97M-V": 0.51}, "agreement": "The slab's 4 methods with dispersion span 0.21 eV, or 60% of r²SCAN+rVV10's value.", "zero_point_term_to_add_eV": {"r²SCAN+rVV10": -0.15}}, {"quantity": "largest rise", "definition": "Each method's own largest rise from one state to a later one, between the reactants and the products, among the states that it calculated. In r²SCAN+rVV10 it's from the path's start to the products apart. In r²SCAN+rVV10 its surface after the step lies 1.49 eV above the lowest product found, so a better way to the gas may need up to that much less.", "eV": {"r²SCAN+rVV10": 1.12, "HSE06-D3(BJ)": 1.32, "rev-vdW-DF2": 1.16, "RPBE": 1.73, "ωB97M-V": 1.31}, "agreement": "The slab's 4 methods with dispersion span 0.20 eV, or 18% of r²SCAN+rVV10's value.", "zero_point_term_to_add_eV": {"r²SCAN+rVV10": 0.0}}, {"quantity": "adsorption energy", "definition": "The energy of the path's start less that of the reactants apart. It's negative where the gas binds, before it reacts. Only places near the reacting sites were searched.", "eV": {"r²SCAN+rVV10": -0.69, "HSE06-D3(BJ)": -0.58, "rev-vdW-DF2": -0.54, "RPBE": -0.11, "ωB97M-V": -0.59}, "agreement": "The slab's 4 methods with dispersion agree on the sign, and span 0.15 eV, or 22% of r²SCAN+rVV10's value. RPBE, without dispersion, has the same sign as r²SCAN+rVV10.", "zero_point_term_to_add_eV": {"r²SCAN+rVV10": 0.14}}, {"quantity": "reaction energy", "definition": "The energy of the products apart less that of the reactants apart. It's negative where the step releases energy. The surface after was relaxed from this path's end, and may not be in its lowest form.", "eV": {"r²SCAN+rVV10": 0.43, "HSE06-D3(BJ)": 0.63, "rev-vdW-DF2": 0.61, "RPBE": 1.08, "ωB97M-V": 0.55}, "agreement": "The slab's 4 methods with dispersion agree on the sign, and span 0.20 eV, or 47% of r²SCAN+rVV10's value. RPBE, without dispersion, has the same sign as r²SCAN+rVV10.", "zero_point_term_to_add_eV": {"r²SCAN+rVV10": 0.14}}, {"quantity": "reaction energy to the lowest product found", "definition": "The same equation's energy, to the lowest product of a separate search over sites and conformers, which a learned potential proposed and DFT relaxed. No path to that product was calculated. This case's series take this value. Its route or site: over two bonded atoms. In it O92 is bonded to H136, Ti107 and Ti62; Ti103 is bonded to F133, F127, F130, F126, F122 and O109; F133 is bonded to Ti103; H136 is bonded to O92. The lowest product also has Ti103–F127 and Ti103–F130 formed, and O94–Ti103 and Ti103–O116 parted, which its energy includes. In the lowest product H136 lies 2.8 Å under Ti103, where it may not get directly from the gas.", "eV": {"r²SCAN+rVV10": -1.07, "HSE06-D3(BJ)": -0.82, "rev-vdW-DF2": -1.06, "RPBE": -1.22, "ωB97M-V": -1.05}, "agreement": "The slab's 4 methods with dispersion agree on the sign, and span 0.25 eV, or 23% of r²SCAN+rVV10's value. RPBE, without dispersion, has the same sign as r²SCAN+rVV10."}, {"quantity": "reaction energy before anything leaves", "definition": "The energy of the path's end less that of the reactants apart.", "eV": {"r²SCAN+rVV10": 0.01, "HSE06-D3(BJ)": 0.33, "rev-vdW-DF2": 0.32, "RPBE": 1.16, "ωB97M-V": 0.22}, "agreement": "The slab's 4 methods with dispersion agree on the sign, and span 0.32 eV.", "zero_point_term_to_add_eV": {"r²SCAN+rVV10": 0.22}}, {"quantity": "desorption energy of what leaves", "definition": "The energy of the products apart less that of the path's end. It includes the surface's relaxation afterwards, and no barrier to it was searched for. In r²SCAN+rVV10 its surface after the step lies 1.49 eV above the lowest product found, so a better way to the gas may need up to that much less.", "eV": {"r²SCAN+rVV10": 0.42, "HSE06-D3(BJ)": 0.3, "rev-vdW-DF2": 0.29, "RPBE": -0.08, "ωB97M-V": 0.33}, "agreement": "The slab's 4 methods with dispersion agree on the sign, and span 0.13 eV, or 31% of r²SCAN+rVV10's value. RPBE, without dispersion, has the opposite sign to r²SCAN+rVV10.", "zero_point_term_to_add_eV": {"r²SCAN+rVV10": -0.07}}], "rate_constants": {"about": "log₁₀ of rates in s⁻¹ over one saddle at one site, by harmonic transition-state theory. Each takes its method's energies, and r²SCAN+rVV10's quantum vibrations of the atoms that the zero-point terms cover, with those under 50 cm⁻¹ raised to that. The spread is that of the methods with dispersion. It isn't the whole error, since tunnelling, other paths, anharmonic motion and the other atoms' entropy are left out. None is given where a barrier is too low for the theory, or from a molecule that the method binds by under 3kT. They haven't been checked against measurements, and aren't rates of growth or etching.", "tables": [{"of": "From the path's start over the saddle. The molecule can desorb instead, so this doesn't rank gases by how readily they react.", "rates": [{"celsius": 25, "log10_per_second": {"r²SCAN+rVV10": -5.4, "HSE06-D3(BJ)": -9.9, "rev-vdW-DF2": -7.3, "RPBE": null, "ωB97M-V": -9.8}, "spread_in_decades": 4.5}, {"celsius": 250, "log10_per_second": {"r²SCAN+rVV10": 1.3, "HSE06-D3(BJ)": -1.3, "rev-vdW-DF2": 0.2, "RPBE": null, "ωB97M-V": -1.2}, "spread_in_decades": 2.6}, {"celsius": 600, "log10_per_second": {"r²SCAN+rVV10": 4.7, "HSE06-D3(BJ)": 3.2, "rev-vdW-DF2": 4.1, "RPBE": null, "ωB97M-V": 3.2}, "spread_in_decades": 1.5}]}, {"of": "Backwards from the path's end over the saddle. The molecule can desorb instead, so this doesn't rank gases by how readily they react.", "rates": [{"celsius": 25, "log10_per_second": {"r²SCAN+rVV10": 8.8, "HSE06-D3(BJ)": 7.8, "rev-vdW-DF2": 9.5, "RPBE": null, "ωB97M-V": 6.1}, "spread_in_decades": 3.4}, {"celsius": 250, "log10_per_second": {"r²SCAN+rVV10": 10.1, "HSE06-D3(BJ)": 9.6, "rev-vdW-DF2": 10.5, "RPBE": null, "ωB97M-V": 8.6}, "spread_in_decades": 1.9}, {"celsius": 600, "log10_per_second": {"r²SCAN+rVV10": 10.8, "HSE06-D3(BJ)": null, "rev-vdW-DF2": null, "RPBE": null, "ωB97M-V": 9.9}}]}]}, "states": {"about": "All of these are r²SCAN+rVV10's, unless a key names another method. An atom's number is its place in the cell, and a bonded neighbour is any atom within about 1.3 times the sum of the covalent radii, which at a saddle can be a mere contact. Energies count from the surface before the step, with any arriving gas far away. An imaginary wavenumber is from DFT's curvature along a direction that the optimiser's model gave, so its size is a lower limit. Stiff vibrations are the harmonic ones above 1300 cm⁻¹, of the atoms around the reacting bonds alone. A slab's gap and edges are those of the whole thin slab at its k-points, surface states and underside included, so they aren't the material's own. Those points omit Γ, so they can overstate even the slab's gap, and serve only to compare states. Where a molecule has no bound empty level, its LUMO is a state of its box. The dipole is the whole cell's, and is positive where its positive end is on top.", "in_order": [{"state": "the surface before the step", "is": "a minimum", "lengths_Å": {"Ti103–O116": 2.02}, "bonded_neighbours_Å": {"Ti103": "O109 1.86, O94 1.90, O92 1.90, O116 2.02, F122 1.97, F126 1.97", "O116": "Ti99 1.92, Ti101 1.93, Ti103 2.02"}, "bader_charges_e": {"Ti103": 2.41, "O116": -1.19}, "gap_eV": {"r²SCAN+rVV10": 2.2, "HSE06-D3(BJ)": 3.37}, "band_edges_from_the_vacuum_eV": {"r²SCAN+rVV10": {"highest_filled": -9.12, "lowest_empty": -6.92}, "HSE06-D3(BJ)": {"highest_filled": -9.97, "lowest_empty": -6.6}}, "dipole_e_Å": -1.5}, {"state": "the first arriving gas", "is": "a molecule of HF", "lengths_Å": {"F133–H134": 0.92}, "stiff_vibrations_per_cm": [4095], "bonded_neighbours_Å": {"F133": "H134 0.92", "H134": "F133 0.92"}, "bader_charges_e": {"F133": -0.72, "H134": 0.72}, "homo_lumo_gap_eV": {"r²SCAN+rVV10": 9.73, "HSE06-D3(BJ)": 10.74}}, {"state": "the second arriving gas", "is": "a molecule of HF", "lengths_Å": {"F135–H136": 0.92}, "stiff_vibrations_per_cm": [4095], "bonded_neighbours_Å": {"F135": "H136 0.92", "H136": "F135 0.92"}, "bader_charges_e": {"F135": -0.72, "H136": 0.72}, "homo_lumo_gap_eV": {"r²SCAN+rVV10": 9.73, "HSE06-D3(BJ)": 10.74}}, {"state": "the path's start", "is": "a minimum", "energy_eV": -0.69, "lengths_Å": {"Ti103–F133": 3.33, "F135–H134": 1.71, "O116–H136": 3.09, "F133–H134": 0.94, "F135–H136": 0.94, "Ti103–O116": 2.03}, "stiff_vibrations_per_cm": [3643, 3805], "bonded_neighbours_Å": {"Ti103": "O109 1.85, O94 1.91, O92 1.92, O116 2.03, F126 1.96, F122 1.96", "O116": "Ti99 1.92, Ti101 1.93, Ti103 2.03", "F133": "H134 0.94", "H134": "F133 0.94", "F135": "H136 0.94", "H136": "F135 0.94"}, "bader_charges_e": {"Ti103": 2.41, "O116": -1.18, "F133": -0.76, "H134": 0.75, "F135": -0.76, "H136": 0.76, "sum over the atoms from the gas": -0.01}, "gap_eV": {"r²SCAN+rVV10": 2.21, "HSE06-D3(BJ)": 3.38}, "dipole_e_Å": -1.69}, {"state": "the saddle", "is": "a saddle", "energy_eV": 0.36, "lengths_Å": {"Ti103–F133": 2.01, "F135–H134": 1.11, "O116–H136": 1.23, "F133–H134": 1.19, "F135–H136": 1.17, "Ti103–O116": 2.15}, "angles_deg": {"H134–F133–Ti103": 98, "O116–Ti103–F133": 100, "F133–H134–F135": 162, "H136–F135–H134": 102, "F135–H136–O116": 167, "Ti103–O116–H136": 90}, "imaginary_wavenumber_per_cm": 985, "stiff_vibrations_per_cm": [1353, 1628, 1788], "bonded_neighbours_Å": {"Ti103": "O109 1.78, O94 2.09, O92 2.09, O116 2.15, F122 2.00, F126 2.00, F133 2.01", "O116": "H136 1.23, Ti99 2.04, Ti101 2.04, Ti103 2.15", "F133": "H134 1.19, Ti103 2.01", "H134": "F135 1.11, F133 1.19", "F135": "H134 1.11, H136 1.17", "H136": "F135 1.17, O116 1.23"}, "bader_charges_e": {"Ti103": 2.4, "O116": -1.28, "F133": -0.67, "H134": 0.73, "F135": -0.71, "H136": 0.68}, "gap_eV": {"r²SCAN+rVV10": 2.26, "HSE06-D3(BJ)": 3.43}, "dipole_e_Å": -1.52}, {"state": "the path's end", "is": "a minimum", "energy_eV": 0.01, "lengths_Å": {"Ti103–F133": 1.81, "F135–H134": 0.94, "O116–H136": 1.0, "F133–H134": 1.77, "F135–H136": 1.79, "Ti103–O116": 2.13}, "stiff_vibrations_per_cm": [3249, 3781], "bonded_neighbours_Å": {"Ti103": "F133 1.81, F126 1.97, F122 1.97, O109 1.82, O116 2.13, O94 2.24, O92 2.24", "O116": "H136 1.00, Ti103 2.13, Ti101 2.15, Ti99 2.16", "F133": "Ti103 1.81", "H134": "F135 0.94", "F135": "H134 0.94", "H136": "O116 1.00"}, "bader_charges_e": {"Ti103": 2.41, "O116": -1.29, "F133": -0.59, "H134": 0.75, "F135": -0.74, "H136": 0.65}, "gap_eV": {"r²SCAN+rVV10": 2.27, "HSE06-D3(BJ)": 3.44}, "dipole_e_Å": -1.46}, {"state": "the surface after the step", "is": "a minimum", "lengths_Å": {"Ti103–F133": 1.75, "O116–H136": 0.98, "Ti103–O116": 2.09}, "stiff_vibrations_per_cm": [3488], "bonded_neighbours_Å": {"Ti103": "F133 1.75, F122 1.96, F126 1.96, O109 1.83, O116 2.09, O94 2.36, O92 2.36", "O116": "H136 0.98, Ti103 2.09, Ti101 2.19, Ti99 2.19", "F133": "Ti103 1.75", "H136": "O116 0.98"}, "bader_charges_e": {"Ti103": 2.4, "O116": -1.27, "F133": -0.52, "H136": 0.63}, "gap_eV": {"r²SCAN+rVV10": 2.27, "HSE06-D3(BJ)": 3.44}, "band_edges_from_the_vacuum_eV": {"r²SCAN+rVV10": {"highest_filled": -9.15, "lowest_empty": -6.88}, "HSE06-D3(BJ)": {"highest_filled": -10.0, "lowest_empty": -6.56}}, "dipole_e_Å": -1.51, "other_bonds_since_the_reactants": "O92–Ti103 and O94–Ti103 parted"}, {"state": "the leaving gas", "is": "a molecule of HF", "lengths_Å": {"F135–H134": 0.92}, "stiff_vibrations_per_cm": [4092], "bonded_neighbours_Å": {"H134": "F135 0.92", "F135": "H134 0.92"}, "bader_charges_e": {"H134": 0.72, "F135": -0.72}, "homo_lumo_gap_eV": {"r²SCAN+rVV10": 9.74, "HSE06-D3(BJ)": 10.74}}]}, "structures": {"about": "Positions in Å of the reacting groups and the atoms that hold them, with the vacuum along +z. The minima and saddles are r²SCAN+rVV10's. The slab is periodic in its plane, so two bonded atoms may be printed a cell apart.", "the path's start": "O92 9.11 2.59 13.52; O94 11.46 4.31 13.53; Ti99 9.58 6.90 14.90; Ti101 7.20 5.15 14.83; Ti103 10.32 3.39 14.76; O109 11.42 1.90 14.82; O116 9.13 5.03 14.79; F122 9.02 2.61 16.01; F126 11.46 4.39 16.01; F133 10.83 2.62 17.96; H134 10.19 3.27 18.20; F135 9.06 4.55 18.35; H136 8.36 4.81 17.77", "the saddle": "O92 9.13 2.70 13.58; O94 11.34 4.32 13.58; Ti99 9.58 7.00 14.89; Ti101 7.11 5.19 14.89; Ti103 10.38 3.32 15.13; O109 11.41 1.92 14.77; O116 9.11 5.05 15.25; F122 8.76 2.51 16.00; F126 11.63 4.61 16.00; F133 10.65 2.94 17.08; H134 10.00 3.83 17.53; F135 9.35 4.73 17.61; H136 9.15 4.99 16.48", "the path's end": "O92 9.10 2.69 13.59; O94 11.37 4.35 13.59; Ti99 9.58 7.08 14.84; Ti101 7.03 5.22 14.84; Ti103 10.40 3.30 15.31; O109 11.41 1.92 14.70; O116 9.14 5.01 15.22; F122 8.74 2.54 16.06; F126 11.61 4.65 16.06; F133 10.78 2.77 17.00; H134 9.87 3.91 18.01; F135 9.33 4.66 17.93; H136 9.07 5.10 16.21"}, "notes_on_the_results": {"doubts": ["Binding on this face swings with the number of layers. On the bare slab, split water is bound about 0.1 eV (8%) more strongly than the mean for six and seven layers, and NH₃ within 2% of it. The slab's highest filled level lies in its lower half, about 0.3 eV inside the upper half's gap. The slab's lowest empty level lies in its lower half, about 0.2 eV inside the upper half's gap. This is the ordered form. One in which a few F have changed places with in-plane O is lower by about 0.01 eV for each F."]}, "run_times": ["search for the step's paths with the learned potential PET-MAD and D3(BJ) (136 atoms): 4,914 s on 16 vCPUs (Intel Xeon).", "starts for a second search with the learned potential PET-MAD and D3(BJ) (136 atoms): 460 s on 8 vCPUs (AMD EPYC).", "searches for saddles and their ends with a learned potential, and not DFT (136 atoms): 127 s on one shared H100.", "single points on a second search's paths with the learned potential PET-MAD and D3(BJ) (136 atoms): 239 s on 4 vCPUs (AMD EPYC).", "r²SCAN+rVV10 relaxation, with the learned potential PET-MAD choosing the steps, 9 runs (132 to 136 atoms): 155 to 397 s each on 16 vCPUs (AMD EPYC, AMD EPYC 9755, Intel Xeon).", "r²SCAN+rVV10 single point, with a search for lower electronic states, 12 runs (132 to 136 atoms): 273 to 838 s each on 16 vCPUs (AMD EPYC, Intel Xeon, Intel Xeon 6975P-C).", "r²SCAN+rVV10 relaxation of a molecule in the DFT code, with the learned potential PET-MAD choosing the steps, 2 runs (2 atoms): 11 to 20 s each on 8 vCPUs (AMD EPYC, Intel Xeon).", "r²SCAN+rVV10 single point of a molecule in the DFT code, with a search for lower electronic states, 2 runs (2 atoms): 17 to 49 s each on 8 vCPUs (AMD EPYC, Intel Xeon).", "r²SCAN+rVV10 search for saddles and their ends in the DFT code, with the learned potential PET-MAD choosing the steps (136 atoms): 1,392 s on 16 vCPUs (AMD EPYC).", "search for the lowest product with the learned potential PET-MAD and D3(BJ), 2 runs (134 to 136 atoms): 662 to 822 s each on 16 vCPUs (AMD EPYC).", "first guesses at the step's saddles with the learned potential PET-MAD and D3(BJ) (134 atoms): 677 s on 16 vCPUs (AMD EPYC).", "relaxations with a learned potential, and not DFT (134 atoms): 54 s on one shared H100.", "checks of the proposed structures with the learned potential PET-MAD and D3(BJ) (134 atoms): 52 s on 8 vCPUs (AMD EPYC).", "rev-vdW-DF2 single point, with a search for lower electronic states, 2 runs (132 to 134 atoms): 172 to 173 s each on 16 vCPUs (AMD EPYC).", "RPBE single point, with a search for lower electronic states, 2 runs (132 to 134 atoms): 153 to 206 s each on 16 vCPUs (Intel Xeon).", "HSE06-D3(BJ) single point, with a search for lower electronic states, 2 runs (132 to 134 atoms): 1,846 to 3,680 s each on 16 vCPUs (Intel Xeon).", "a run of the DFT code that needed more memory, 3 runs (132 to 134 atoms): 1,075 to 2,403 s each on 16 vCPUs (AMD EPYC, Intel Xeon).", "ωB97M-V single point, with a search for lower electronic states, 2 runs (132 to 134 atoms): 78 to 88 s each on one H100.", "rev-vdW-DF2 single point of a molecule in the DFT code, with a search for lower electronic states, 2 runs (2 atoms): 9 to 10 s each on 8 vCPUs (AMD EPYC).", "RPBE single point of a molecule in the DFT code, with a search for lower electronic states, 2 runs (2 atoms): 6 s each on 8 vCPUs (AMD EPYC).", "HSE06-D3(BJ) single point of a molecule in the DFT code, with a search for lower electronic states, 2 runs (2 atoms): 11 to 12 s each on 8 vCPUs (AMD EPYC).", "ωB97M-V single point of a molecule in the DFT code, with a search for lower electronic states, 2 runs (2 atoms): 30 to 33 s each on 8 vCPUs (AMD EPYC).", "rev-vdW-DF2 single points on 4 structures in the DFT code, with a search for lower electronic states (136 atoms): 582 s on 16 vCPUs (AMD EPYC).", "RPBE single points on 4 structures in the DFT code, with a search for lower electronic states (136 atoms): 627 s on 16 vCPUs (Intel Xeon).", "HSE06-D3(BJ) single points on 4 structures in the DFT code, with a search for lower electronic states (136 atoms): 8,283 s on 16 vCPUs (Intel Xeon 6975P-C).", "ωB97M-V single points on 4 structures in the DFT code, with a search for lower electronic states (136 atoms): 328 s on one H100.", "r²SCAN+rVV10 force constants by finite differences in the DFT code, 5 runs (132 to 136 atoms): 1,737 to 4,701 s each on 16 vCPUs (AMD EPYC, Intel Xeon).", "r²SCAN+rVV10 force constants by finite differences in the DFT code, 2 runs (2 atoms): 25 to 27 s each on 8 vCPUs (AMD EPYC)."]}